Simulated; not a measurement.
{"formula": "C13H12O2", "space_group": "P-1", "property": "orbital make-up of the electronic states", "method": {"name": "r²SCAN+rVV10, with Löwdin's projections of the states", "program": "our DFT code", "known_error": "In our tests on 61 crystals, our DFT code and VASP agreed within 0.05 eV on a centre and 1 point on a share nine times in ten, but another choice of orbitals often changes a share by 10 to 60% of itself, and typically moves a centre by 0.1 eV, or by 0.3 for an early metal's d and 0.7 for a metal's p."}, "notes": ["Our DFT code projects the states on free atoms' orbitals, made orthogonal by Löwdin's method, and our own script averages over energy, so counts and shares are approximate.", "A shell's centre is the mean energy of the middle 80% of its filled states, over all its element's atoms, and its marks are the means around their 10% and 90% points. Its count includes its share of the bonds, so a formally empty shell has one too.", "What a shell has below the lowest energy that is counted, as in the 2s bands of N, O and F, is left out, so its count can be short.", "Energies are from the valence-band top, and states are counted down to −12 eV. A shell may have gaps between its marks, so its centre is a mean and needn't be a level. Weight in a distant band can pull a mark far out, and the centre too.", "The shares of the highest filled and the lowest empty state are means over any states that are degenerate with them. Those within 0.3 eV can differ, since a flatter band nearby can outweigh that state.", "The rest of the states lies in shells that aren't named, such as most elements' outer s, or in no orbital, as between the atoms."], "caution": "The crystal's structure or ground state is in some doubt; see the notes after the results.", "structure": {"cell": {"a": 7.622, "b": 7.935, "c": 8.75, "alpha": 73.18, "beta": 72.38, "gamma": 82.09}, "sites": [["C", "2i", 0.0059, 0.2005, 0.1257], ["C", "2i", 0.0365, 0.3369, 0.8356], ["C", "2i", 0.0487, 0.1573, 0.2766], ["C", "2i", 0.1196, 0.3017, 0.98], ["C", "2i", 0.1328, 0.7711, 0.0876], ["C", "2i", 0.1493, 0.8539, 0.9123], ["C", "2i", 0.212, 0.2136, 0.2793], ["C", "2i", 0.2538, 0.7978, 0.1629], ["C", "2i", 0.2573, 0.719, 0.3305], ["C", "2i", 0.2851, 0.3537, 0.9819], ["C", "2i", 0.3303, 0.3082, 0.1323], ["C", "2i", 0.3859, 0.7622, 0.3883], ["C", "2i", 0.4069, 0.6882, 0.5575], ["H", "2i", 0.0031, 0.5224, 0.2024], ["H", "2i", 0.0438, 0.9195, 0.6121], ["H", "2i", 0.1566, 0.6233, 0.4106], ["H", "2i", 0.1993, 0.1732, 0.7213], ["H", "2i", 0.2493, 0.1833, 0.3949], ["H", "2i", 0.3078, 0.5884, 0.6318], ["H", "2i", 0.3603, 0.8896, 0.0864], ["H", "2i", 0.3789, 0.4257, 0.8687], ["H", "2i", 0.3902, 0.7933, 0.6199], ["H", "2i", 0.4602, 0.3462, 0.1355], ["H", "2i", 0.4823, 0.8598, 0.3035], ["H", "2i", 0.4531, 0.3708, 0.4494], ["O", "2i", 0.1589, 0.2979, 0.6902], ["O", "2i", 0.2693, 0.954, 0.8137]], "relaxed_in": "r²SCAN+rVV10", "starting_structure": "a measured one from the Crystallography Open Database"}, "values": {"filled_shells": {"C 2p": {"electrons_per_atom": 2.8, "centre_eV": -4.81, "lower_mark_eV": -9.1, "upper_mark_eV": -1.1}, "H 1s": {"electrons_per_atom": 0.7, "centre_eV": -5.55, "lower_mark_eV": -9.7, "upper_mark_eV": -2.9}, "O 2p": {"electrons_per_atom": 4.7, "centre_eV": -3.56, "lower_mark_eV": -7.5, "upper_mark_eV": -0.7}}, "shares_within_0.3_eV_of_the_valence_band_top_percent": {"C 2p": 83, "O 2p": 12, "H 1s": 4, "the rest": 1}, "shares_within_0.3_eV_of_the_conduction_band_bottom_percent": {"C 2p": 81, "O 2p": 14, "H 1s": 3, "the rest": 3}, "shares_of_the_highest_filled_state_percent": {"C 2p": 87, "O 2p": 9, "H 1s": 4, "the rest": 1}, "shares_of_the_lowest_empty_state_percent": {"C 2p": 81, "O 2p": 13, "H 1s": 3, "the rest": 3}}, "ground_state": {"method": "r²SCAN+rVV10", "program": "our DFT code", "energy_above_hull_meV_per_atom": 197, "magnetic_order": "none"}, "notes_on_the_results": {"notes": ["The remaining notes are on the crystal's structure and ground state.", "Its volume ends 9% smaller than in the measured structure from which it began. The calculation leaves out thermal and zero-point expansion.", "In our tests on crystals of molecules, so narrow a gap in r²SCAN+rVV10 was typically 25 to 40% narrower than HSE06's, which may itself be too narrow."]}, "run_times": {"this_property": ["Our DFT code, r²SCAN+rVV10 single point with density of states (54 atoms, 48 k-points, 448-point k-mesh for the density of states): 94 s on 16 vCPUs (AMD EPYC)."]}}